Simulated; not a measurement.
{"subject": "A step of wet etching: the Si–N bond of Si(NH₂)₃–NH₂, attacked in water by F⁻ with NH₄⁺, with 3 further water molecules", "context": "The cluster is a free molecule that stands for one site of silicon nitride, with no lattice to hold it. The etchant is met in ammonium fluoride. Clusters and etchants are crossed systematically, so this needn't be a workable etch, and one step's rate isn't a film's etch rate.", "cluster_smiles": "N[Si:1](N)(N)[NH2:2]", "etchant_smiles": "[F-:3].[NH4+]", "numbered_atoms": "1 is the centre, 2 leaves it, and 3 or an atom like it attacks. Protons on N, O, S and halogens are free to move, so the names are of the starting forms.", "total_charge": 0, "method": {"search": "A learned potential (OrbMol-v2), with a correction for the solvent that we fitted to DFT, searched at random for the complexes, intermediates and saddles, with protons passing directly or by way of the other molecules. It kept only paths on which the named etchant breaks the named bond, though a water may bind the centre too, and which leave the cluster's other bonds whole. So an attack by another of the molecules, on another bond or on a capping group may be faster. Most of that search ran on a quicker network that we taught to copy the potential, which then refined the lowest. All structures are closed shells, so no path by way of radicals, or of the solid's own electrons and holes, was searched.", "structures_and_vibrations": "B3LYP-D4 in PySCF, in a C-PCM continuum of water with SMD's radii (but at least 2 Å for metals), then converged the lowest candidates, followed each saddle downhill to both its ends by relaxations in short steps, and gave the vibrations, by differences of its forces. Its basis is def2-SVP on H to F, and def2-TZVP on heavier atoms without the main groups' f functions, with diffuse functions on N, chalcogens and halogens. Every structure, vibration and energy here is from DFT or beyond. ", "energies": "Final energies are single points by PySCF, in the def2-TZVPD basis with density fitting, in SMD's continuum of water at 25 °C, with SMD18's radii for Br and I and at least 2 Å for each metal. Elements past Kr have def2's scalar-relativistic core potentials, and there is no other relativity, no spin–orbit coupling and no counterpoise correction. The second continuum is C-PCM, with 1.2 times the van der Waals radii (1.32 Å for H, and at least 2.4 Å for metals) and no surface tensions. The values in a vacuum are on the same structures. There most ions with two or more negative charges don't bind their last electrons, which only the basis holds in. CCSD(T) is a composite estimate of its basis limit in a vacuum, with ωB97M-V's solvation energy added: Hartree–Fock in quadruple zeta, MP2's correlation extrapolated from triple and quadruple zeta (both by PySCF), and Psi4's DLPNO-CCSD(T) less its local MP2 in triple zeta, with its normal cut-offs, but for a tight one on pairs and looser ones on triples. The bases are jun-cc-pV(n+d)Z for H, B to F and Al to Cl, cc-pwCVnZ for the d block, and aug-cc-pwCVnZ less its highest diffuse shell for the heavier p block, with core potentials from Cu on. The d block's outer cores and the heavier p block's d shells are correlated, and other cores are frozen. On 14 small reactions of ours, the local approximation was 0.014 eV (0.6% of their mean size) from canonical CCSD(T) on average, and at most 0.04 eV (3%), and bound every complex a little too weakly.", "charges_and_bond_orders": "Charges, Wiberg's bond orders (both in intrinsic atomic orbitals) and frontier levels are ωB97M-V's in SMD. Atoms are numbered by their lines in that point's own structure, and angles are in degrees.", "free_energies": "A free energy adds to each method's energy the zero-point and thermal terms of a rigid rotor and harmonic oscillator, with Grimme's free-rotor entropy for soft modes, at 1 mol/L. Each state is the lowest arrangement that was found for it, with no symmetry number or entropy of conformers, so values are for one bond. Changes of conformer and of hydrogen bonds, the moves of protons away from an intermediate's centre or within the reactants' and products' complexes, and a metal's uptake of water are all taken to be fast.", "barriers_and_rates": "The barrier is the largest rise in free energy along the path, from the separate reactants, their complex, or any intermediate that is reached before that rise's top. B3LYP-D4, with estimated thermal terms, judges which minima off the path are so reached. But where such a minimum seemed deep enough to raise the barrier, and its way in lay within about 30 kJ/mol of that top, ωB97M-V at 25 °C settles it for all methods. Every method's barrier is along the path that is lowest by ωB97M-V, which needn't be its own lowest. Rates are Eyring's, with no tunnelling or recrossing. The continuum is that of pure water at 25 °C at every temperature, which is a rough stand-in for a hot or concentrated bath, and its own entropy is counted in the energy. Bringing molecules together costs a gas's entropy here, so a barrier from the separate reactants probably grows too fast with temperature, by roughly 15 kJ/mol in 100 K, and these rates give no reliable activation energy."}, "known_errors": "These calculations missed their check against measurements, in every method. On 31 measured rates of molecules in water, ωB97M-V's barriers are 13 kJ/mol (17%) off on average, which is over a hundredfold in rate. It orders 49 of 53 clearly different pairs of molecules' rates rightly, but its differences are about as far off as the measured ones are large. Against 19 etch rates of Si, Ge and their compounds, each taken as one site's barrier, it's 27 kJ/mol (30%) off, and orders only 16 of 21 clear pairs rightly, so it doesn't predict selectivities. Its 22 activation energies are 30 kJ/mol (51%) too low on average. No molecule tested an oxidation, fluoride's attack on Si, or any bond of Si or Ge but Si–O, and nothing tested HfO₂, ZrO₂, a low-k film or any III–V compound but AlN. For Si–N bonds, ωB97M-V's barriers are 38 kJ/mol (40%) too low on average against six etch rates of silicon nitride, and they wrongly make it faster than silica in dilute HF. In our own tests, three new searches in place of the one, with an earlier and less thorough way of following them up, moved 102 barriers by 4 kJ/mol (6%) on average, 13 of them by over 10, and by at most 26. Converging and vibrating the structures again in a triple-zeta basis on every atom moved 21 smaller cases' barriers by 1.2 kJ/mol (1.4%) on average, and by at most 4. The forces leave out the grid's response. Adding it, on a finer grid, moved 34 structures' free energies by 0.3 kJ/mol on average (0.4% of a typical barrier), and by at most 3.", "separate_reactants": {"about": "The zero of every level is the cluster alone at 1 mol/L, and the etchant together with its waters at 1 mol/L, each in the continuum. That leaves out the coming together of F⁻ and NH₄⁺ from a dilute bath, whose free energy is −6 kJ/mol by ωB97M-V at 1 mol/L, from three waters round each. The etchant's waters are arranged as in a further search, for forms with fewer hydrogen bonds, whose softer vibrations lower the free energy. ", "cluster": {"centre": "Si2", "centre's_charge": 1.73, "centre's_neighbours": [{"atoms": "Si2–N5", "group": "NH₂, which leaves", "length_ang": 1.724, "bond_order": 0.8, "charge": -1.06, "hydrogen_bonds_accepted": 0}, {"atoms": "Si2–N1", "group": "NH₂", "length_ang": 1.724, "bond_order": 0.8, "charge": -1.06, "hydrogen_bonds_accepted": 0, "angle_from_the_leaving_atom": 103}, {"atoms": "Si2–N3", "group": "NH₂", "length_ang": 1.724, "bond_order": 0.8, "charge": -1.06, "hydrogen_bonds_accepted": 0, "angle_from_the_leaving_atom": 103}, {"atoms": "Si2–N4", "group": "NH₂", "length_ang": 1.724, "bond_order": 0.8, "charge": -1.06, "hydrogen_bonds_accepted": 0, "angle_from_the_leaving_atom": 123}], "highest_filled_eV": -9.204, "lowest_empty_eV": 0.841}, "etchant_with_its_waters": {"molecules": "F⁻ + NH₄⁺ + 3 H₂O", "highest_filled_eV": -11.274, "imaginary_modes_counted_as_real_per_cm": ["50i", "33i", "23i", "15i"]}}, "mechanism": "associative: the centre takes a new group, and the bond breaks afterwards", "lowest_path_found": [{"point": "the reactants' complex", "molecules": "SiH₈N₄ + F⁻ + NH₄⁺ + 3 H₂O", "free_energy_at_25_C_kJ_per_mol": {"ωB97M-V": 30.9, "PBE0-D3(BJ)": 19.9, "r²SCAN-D4": 20.4, "LC-ωPBE-D3(BJ)": 30.5, "CCSD(T)": 35.7, "ωB97M-V in C-PCM": 36.0}, "energy_without_thermal_terms_by_ωB97M-V_kJ_per_mol": -50.0, "centre": "Si2", "centre's_charge": 1.75, "centre's_neighbours": [{"atoms": "Si2–N5", "group": "NH₂, which leaves", "length_ang": 1.715, "bond_order": 0.83, "charge": -1.05, "hydrogen_bonds_accepted": 0}, {"atoms": "Si2–N1", "group": "NH₂", "length_ang": 1.737, "bond_order": 0.76, "charge": -1.02, "hydrogen_bonds_accepted": 1, "angle_from_the_leaving_atom": 122}, {"atoms": "Si2–N3", "group": "NH₂", "length_ang": 1.73, "bond_order": 0.78, "charge": -1.03, "hydrogen_bonds_accepted": 1, "angle_from_the_leaving_atom": 108}, {"atoms": "Si2–N4", "group": "NH₂", "length_ang": 1.733, "bond_order": 0.77, "charge": -1.02, "hydrogen_bonds_accepted": 1, "angle_from_the_leaving_atom": 104}]}, {"point": "saddle 1", "what": "Between the two ends of its descents, Si2–F6 forms.", "unstable_mode_per_cm": "153i", "that_mode_mostly_changes": ["Si2–F6"], "free_energy_at_25_C_kJ_per_mol": {"ωB97M-V": 50.3, "PBE0-D3(BJ)": 50.6, "r²SCAN-D4": 47.4, "LC-ωPBE-D3(BJ)": 54.4, "CCSD(T)": 55.7, "ωB97M-V in C-PCM": 52.2}, "energy_without_thermal_terms_by_ωB97M-V_kJ_per_mol": -17.2, "centre": "Si2", "centre's_charge": 1.74, "centre's_neighbours": [{"atoms": "Si2–N5", "group": "NH₂, which leaves", "length_ang": 1.727, "bond_order": 0.8, "charge": -1.0, "hydrogen_bonds_accepted": 1}, {"atoms": "Si2–N1", "group": "NH₂", "length_ang": 1.739, "bond_order": 0.78, "charge": -1.06, "hydrogen_bonds_accepted": 0, "angle_from_the_leaving_atom": 100}, {"atoms": "Si2–N3", "group": "NH₃", "length_ang": 1.853, "bond_order": 0.53, "charge": -0.79, "hydrogen_bonds_accepted": 0, "angle_from_the_leaving_atom": 110}, {"atoms": "Si2–N4", "group": "NH₂", "length_ang": 1.702, "bond_order": 0.86, "charge": -1.03, "hydrogen_bonds_accepted": 0, "angle_from_the_leaving_atom": 131}, {"atoms": "Si2–F6", "group": "F", "length_ang": 2.259, "bond_order": 0.18, "charge": -0.67, "hydrogen_bonds_accepted": 2, "angle_from_the_leaving_atom": 80}]}, {"point": "intermediate 1", "what": "an adduct", "molecules": "SiH₉N₄F + NH₃ + 3 H₂O", "free_energy_at_25_C_kJ_per_mol": {"ωB97M-V": -0.7, "PBE0-D3(BJ)": -6.2, "r²SCAN-D4": -7.2, "LC-ωPBE-D3(BJ)": 1.8, "CCSD(T)": -1.3, "ωB97M-V in C-PCM": 0.5}, "energy_without_thermal_terms_by_ωB97M-V_kJ_per_mol": -81.3, "note": "It's the same molecule as intermediate 2, but for its conformer and any protons away from the centre, with a like group named as the one that leaves. So no saddle need be crossed between them.", "centre": "Si2", "centre's_charge": 1.77, "centre's_neighbours": [{"atoms": "Si2–N5", "group": "NH₂, which leaves", "length_ang": 1.757, "bond_order": 0.73, "charge": -1.01, "hydrogen_bonds_accepted": 1}, {"atoms": "Si2–N1", "group": "NH₂", "length_ang": 1.753, "bond_order": 0.75, "charge": -1.0, "hydrogen_bonds_accepted": 1, "angle_from_the_leaving_atom": 122}, {"atoms": "Si2–N3", "group": "NH₃", "length_ang": 1.992, "bond_order": 0.42, "charge": -0.79, "hydrogen_bonds_accepted": 0, "angle_from_the_leaving_atom": 89}, {"atoms": "Si2–N4", "group": "NH₂", "length_ang": 1.762, "bond_order": 0.73, "charge": -1.0, "hydrogen_bonds_accepted": 1, "angle_from_the_leaving_atom": 118}, {"atoms": "Si2–F6", "group": "F", "length_ang": 1.722, "bond_order": 0.48, "charge": -0.66, "hydrogen_bonds_accepted": 0, "angle_from_the_leaving_atom": 92}]}, {"point": "intermediate 2", "what": "an adduct", "molecules": "SiH₉N₄F + NH₃ + 3 H₂O", "free_energy_at_25_C_kJ_per_mol": {"ωB97M-V": 0.3, "PBE0-D3(BJ)": -5.1, "r²SCAN-D4": -6.2, "LC-ωPBE-D3(BJ)": 2.9, "CCSD(T)": -0.3, "ωB97M-V in C-PCM": 1.4}, "energy_without_thermal_terms_by_ωB97M-V_kJ_per_mol": -81.2, "note": "It's the same molecule as intermediate 1, but for its conformer and any protons away from the centre, with a like group named as the one that leaves. So no saddle need be crossed between them.", "centre": "Si2", "centre's_charge": 1.77, "centre's_neighbours": [{"atoms": "Si2–N5", "group": "NH₃, which leaves", "length_ang": 1.992, "bond_order": 0.42, "charge": -0.79, "hydrogen_bonds_accepted": 0}, {"atoms": "Si2–N1", "group": "NH₂", "length_ang": 1.754, "bond_order": 0.74, "charge": -1.01, "hydrogen_bonds_accepted": 1, "angle_from_the_leaving_atom": 88}, {"atoms": "Si2–N3", "group": "NH₂", "length_ang": 1.757, "bond_order": 0.73, "charge": -1.01, "hydrogen_bonds_accepted": 1, "angle_from_the_leaving_atom": 89}, {"atoms": "Si2–N4", "group": "NH₂", "length_ang": 1.761, "bond_order": 0.73, "charge": -1.0, "hydrogen_bonds_accepted": 1, "angle_from_the_leaving_atom": 88}, {"atoms": "Si2–F6", "group": "F", "length_ang": 1.722, "bond_order": 0.48, "charge": -0.66, "hydrogen_bonds_accepted": 0, "angle_from_the_leaving_atom": 179}]}, {"point": "saddle 2", "what": "Between the two ends of its descents, Si2–N5 breaks.", "unstable_mode_per_cm": "79i", "that_mode_mostly_changes": ["Si2–N5"], "free_energy_at_25_C_kJ_per_mol": {"ωB97M-V": 12.7, "PBE0-D3(BJ)": 12.9, "r²SCAN-D4": 9.9, "LC-ωPBE-D3(BJ)": 21.9, "CCSD(T)": 14.7, "ωB97M-V in C-PCM": 15.5}, "energy_without_thermal_terms_by_ωB97M-V_kJ_per_mol": -56.1, "centre": "Si2", "centre's_charge": 1.83, "centre's_neighbours": [{"atoms": "Si2–N5", "group": "NH₃, which leaves", "length_ang": 2.791, "bond_order": 0.11, "charge": -0.85, "hydrogen_bonds_accepted": 0}, {"atoms": "Si2–N1", "group": "NH₂", "length_ang": 1.727, "bond_order": 0.77, "charge": -1.01, "hydrogen_bonds_accepted": 1, "angle_from_the_leaving_atom": 81}, {"atoms": "Si2–N3", "group": "NH₂", "length_ang": 1.722, "bond_order": 0.8, "charge": -1.02, "hydrogen_bonds_accepted": 1, "angle_from_the_leaving_atom": 79}, {"atoms": "Si2–N4", "group": "NH₂", "length_ang": 1.722, "bond_order": 0.8, "charge": -1.01, "hydrogen_bonds_accepted": 1, "angle_from_the_leaving_atom": 79}, {"atoms": "Si2–F6", "group": "F", "length_ang": 1.648, "bond_order": 0.57, "charge": -0.61, "hydrogen_bonds_accepted": 0, "angle_from_the_leaving_atom": 176}], "other_imaginary_modes_counted_as_real_per_cm": ["47i"]}, {"point": "the products' complex", "molecules": "SiH₈N₃OF + 2 NH₃ + 2 H₂O", "free_energy_at_25_C_kJ_per_mol": {"ωB97M-V": -40.6, "PBE0-D3(BJ)": -43.1, "r²SCAN-D4": -49.4, "LC-ωPBE-D3(BJ)": -34.5, "CCSD(T)": -40.6, "ωB97M-V in C-PCM": -42.7}, "energy_without_thermal_terms_by_ωB97M-V_kJ_per_mol": -124.5, "centre": "Si2", "centre's_charge": 1.81, "centre's_neighbours": [{"atoms": "Si2–N5", "group": "NH₃, which leaves", "length_ang": 4.078, "bond_order": 0, "charge": -0.86, "hydrogen_bonds_accepted": 1}, {"atoms": "Si2–N1", "group": "NH₂", "length_ang": 1.753, "bond_order": 0.74, "charge": -1.01, "hydrogen_bonds_accepted": 1}, {"atoms": "Si2–N3", "group": "NH₂", "length_ang": 1.76, "bond_order": 0.72, "charge": -1.01, "hydrogen_bonds_accepted": 1}, {"atoms": "Si2–N4", "group": "NH₃", "length_ang": 2.008, "bond_order": 0.41, "charge": -0.79, "hydrogen_bonds_accepted": 0}, {"atoms": "Si2–F6", "group": "F", "length_ang": 1.718, "bond_order": 0.48, "charge": -0.66, "hydrogen_bonds_accepted": 0}, {"atoms": "Si2–O10", "group": "OH", "length_ang": 1.665, "bond_order": 0.74, "charge": -0.95, "hydrogen_bonds_accepted": 0}]}], "barrier": {"at_25_C_kJ_per_mol": {"ωB97M-V": 50.3, "PBE0-D3(BJ)": 50.6, "r²SCAN-D4": 47.4, "LC-ωPBE-D3(BJ)": 54.4, "CCSD(T)": 55.7, "ωB97M-V in C-PCM": 52.2}, "range_over_the_methods_kJ_per_mol": 8.3, "that_range_as_percent_of_ωB97M-V's_barrier": 17, "by_ωB97M-V_it_runs": "from the separate reactants to saddle 1", "its_parts_by_ωB97M-V_kJ_per_mol": {"energy_in_a_vacuum": -83.1, "the_continuum": 65.9, "zero_point_energy": 11.6, "thermal_enthalpy": -2.9, "minus_T_times_entropy": 58.7}, "the_same_rise_by_the_structures'_B3LYP-D4_kJ_per_mol": 60.4}, "rates": [{"celsius": 25, "barrier_by_ωB97M-V_kJ_per_mol": 50.3, "log10_of_the_rate_per_second_with_1_mol_per_L_of_etchant_with_its_parts_together": {"ωB97M-V": 4.0, "PBE0-D3(BJ)": 3.9, "r²SCAN-D4": 4.5, "LC-ωPBE-D3(BJ)": 3.3, "CCSD(T)": 3.0, "ωB97M-V in C-PCM": 3.7}}, {"celsius": 80, "barrier_by_ωB97M-V_kJ_per_mol": 61.1, "log10_of_the_rate_per_second_with_1_mol_per_L_of_etchant_with_its_parts_together": {"ωB97M-V": 3.8, "PBE0-D3(BJ)": 3.8, "r²SCAN-D4": 4.3, "LC-ωPBE-D3(BJ)": 3.2, "CCSD(T)": 3.0, "ωB97M-V in C-PCM": 3.5}}], "another_path": {"mechanism": "associative: the centre takes a new group, and the bond breaks afterwards", "points": ["the reactants' complex", {"point": "saddle 3", "what": "Between the two ends of its descents, Si2–F6 forms.", "unstable_mode_per_cm": "161i", "that_mode_mostly_changes": ["Si2–F6"], "free_energy_at_25_C_kJ_per_mol": {"ωB97M-V": 54.1, "PBE0-D3(BJ)": 53.7, "r²SCAN-D4": 50.2, "LC-ωPBE-D3(BJ)": 57.4, "CCSD(T)": 60.2, "ωB97M-V in C-PCM": 59.8}, "energy_without_thermal_terms_by_ωB97M-V_kJ_per_mol": -17.5, "centre": "Si2", "centre's_charge": 1.75, "centre's_neighbours": [{"atoms": "Si2–N5", "group": "NH₃, which leaves", "length_ang": 1.851, "bond_order": 0.53, "charge": -0.79, "hydrogen_bonds_accepted": 0}, {"atoms": "Si2–N1", "group": "NH₂", "length_ang": 1.73, "bond_order": 0.79, "charge": -1.0, "hydrogen_bonds_accepted": 1, "angle_from_the_leaving_atom": 108}, {"atoms": "Si2–N3", "group": "NH₂", "length_ang": 1.7, "bond_order": 0.87, "charge": -1.03, "hydrogen_bonds_accepted": 0, "angle_from_the_leaving_atom": 110}, {"atoms": "Si2–N4", "group": "NH₂", "length_ang": 1.735, "bond_order": 0.78, "charge": -1.06, "hydrogen_bonds_accepted": 0, "angle_from_the_leaving_atom": 102}, {"atoms": "Si2–F6", "group": "F", "length_ang": 2.308, "bond_order": 0.17, "charge": -0.69, "hydrogen_bonds_accepted": 2, "angle_from_the_leaving_atom": 77}]}, "intermediate 2", "saddle 2", "the products' complex"], "barrier_at_25_C_kJ_per_mol": {"ωB97M-V": 54.1, "PBE0-D3(BJ)": 53.7, "r²SCAN-D4": 50.2, "LC-ωPBE-D3(BJ)": 57.4, "CCSD(T)": 60.2, "ωB97M-V in C-PCM": 59.8}}, "net_reaction": {"about": "That bond's reaction with the neutral reagent, between separate molecules in the continuum with no explicit water, each at 1 mol/L but for water, which is pure. Against eight measured equilibria, ωB97M-V's net reactions are 28 kJ/mol (109%) too favourable for the four in which HF replaces a borate's OH, and 6 (47%) off on average for the rest. Against the NBS tables (Wagman et al., J. Phys. Chem. Ref. Data 11, Suppl. 2, 1982), ωB97M-V in SMD hydrates a lone HF 14 kJ/mol (43%) too weakly, and a water 4 kJ/mol (16%) too strongly, which by itself makes the side with HF too high.", "smiles": "F + N[Si](N)(N)N >> N + N[Si](N)(N)F", "free_energy_at_25_C_kJ_per_mol": {"ωB97M-V": -97.4, "PBE0-D3(BJ)": -93.3, "r²SCAN-D4": -100.8, "LC-ωPBE-D3(BJ)": -94.6, "CCSD(T)": -95.3, "ωB97M-V in C-PCM": -98.0}, "energy_without_thermal_terms_by_ωB97M-V_kJ_per_mol": -91.0}, "other_saddles_or_held_points": {"about": "These are the structures' own B3LYP-D4 energies, with no thermal terms, above the reactants' complex. None is on the paths above.", "list": [{"between": ["intermediate 2", "an adduct"], "is_a_saddle": true, "energy_kJ_per_mol": 40.2, "changing_bonds_ang": ["N–H 1.33", "O–H 1.20"]}, {"between": ["intermediate 1", "an adduct"], "is_a_saddle": true, "energy_kJ_per_mol": 42.9, "changing_bonds_ang": ["N–H 1.33", "N–H 1.27"]}, {"between": ["the reactants' complex", "an adduct"], "is_a_saddle": true, "energy_kJ_per_mol": 51.2, "changing_bonds_ang": ["Si–F 2.45"]}]}, "starts_in_the_search": 8448, "series": ["Si–NH₂, with NH₂ or OH on the centre, in which what changes is the number of OH groups on the centre", "Si–NH₂, with NH₂ or F on the centre, in which what changes is the number of F groups on the centre", "Si–NH₂, with NH₂ or NHSiH₃ on the centre, in which what changes is the number of NHSiH₃ groups on the centre", "Si(NH₂)₃ bound to N, in which what changes is the group that leaves", "Si(NH₂)₃–NH₂ with each etchant"], "structures_ang": {"the separate cluster": ["N -1.198 -1.166 0.421", "Si 0.000 -0.001 -0.001", "N 0.064 1.573 0.702", "N -0.334 0.322 -1.661", "N 1.466 -0.730 0.536", "H -1.166 -1.616 1.333", "H -2.162 -1.032 0.125", "H -0.646 2.262 0.464", "H 0.356 1.682 1.670", "H -0.529 -0.448 -2.296", "H 0.169 1.063 -2.143", "H 2.333 -0.197 0.517", "H 1.647 -1.711 0.332"], "the reactants' complex": ["N 1.286 0.856 1.232", "Si 1.030 1.349 -0.413", "N 0.010 2.739 -0.268", "N 0.337 -0.057 -1.153", "N 2.332 1.766 -1.448", "F -2.316 -0.826 -0.003", "N -1.172 -3.136 0.407", "O -2.700 1.715 -0.746", "O -1.269 0.052 2.295", "O 1.475 -2.478 -0.408", "H 1.815 -0.006 1.371", "H 1.642 1.562 1.877", "H -0.157 3.129 0.659", "H 0.109 3.493 -0.947", "H 0.283 -0.031 -2.171", "H -0.581 -0.341 -0.788", "H 2.948 1.041 -1.813", "H 2.850 2.628 -1.291", "H -1.251 -3.398 1.395", "H -1.695 -2.221 0.230", "H -1.567 -3.889 -0.165", "H -0.164 -3.001 0.162", "H -1.800 2.091 -0.606", "H -2.603 0.766 -0.487", "H -0.383 0.350 1.975", "H -1.711 -0.271 1.473", "H 1.167 -1.568 -0.697", "H 2.086 -2.315 0.327"], "saddle 1": ["N 1.259 -1.850 -0.916", "Si 0.192 -0.869 0.044", "N 0.731 0.838 -0.433", "N 0.755 -1.204 1.615", "N -1.314 -1.242 -0.715", "F -1.197 0.458 1.233", "N 3.587 0.928 -0.316", "O -1.931 0.947 -2.488", "O -2.841 -0.944 2.711", "O -2.506 2.304 -0.076", "H 1.086 -1.931 -1.916", "H 2.262 -1.786 -0.754", "H 1.791 0.914 -0.407", "H 0.339 1.548 0.193", "H 1.295 -2.047 1.791", "H 0.308 -0.833 2.445", "H -1.364 -2.151 -1.174", "H -2.167 -1.066 -0.190", "H 4.010 0.535 -1.161", "H -2.012 1.625 0.460", "H 4.000 1.856 -0.189", "H 3.913 0.354 0.466", "H -1.699 0.115 -2.010", "H 0.428 1.081 -1.383", "H -2.510 -1.853 2.667", "H -2.208 -0.421 2.152", "H -2.155 1.551 -1.746", "H -2.051 3.142 0.096"], "intermediate 1": ["N -1.028 0.789 -1.503", "Si -1.015 0.614 0.241", "N 0.855 1.300 0.249", "N -0.407 -0.877 0.957", "N -1.473 1.920 1.325", "F -2.616 -0.020 0.224", "N 2.584 -0.450 -1.341", "O -0.341 -1.559 -2.952", "O -0.788 1.130 3.938", "O 0.568 -2.914 -0.668", "H -0.404 1.471 -1.930", "H -1.954 0.891 -1.915", "H 1.243 1.356 1.195", "H 0.928 2.244 -0.143", "H -1.115 -1.407 1.464", "H 0.417 -0.805 1.553", "H -0.966 2.802 1.262", "H -2.471 2.121 1.372", "H 3.586 -0.438 -1.140", "H 2.259 -1.408 -1.189", "H 2.483 -0.264 -2.341", "H 1.502 0.690 -0.312", "H -0.570 -0.736 -2.446", "H -0.007 -2.157 -2.249", "H -0.498 0.209 3.863", "H -1.036 1.388 3.005", "H 0.190 -2.181 -0.096", "H 0.073 -3.709 -0.421"], "intermediate 2": ["N -1.343 -0.556 -0.279", "Si 0.203 -1.096 0.349", "N 0.237 -2.023 1.841", "N 1.685 -0.593 -0.457", "N 0.282 0.582 1.420", "F 0.115 -2.524 -0.609", "N 0.109 2.912 -0.345", "O -1.220 0.754 -2.794", "O 1.560 1.130 -2.644", "O -2.421 -2.198 2.749", "H -1.262 0.305 -1.909", "H -1.890 0.106 0.269", "H 0.705 -1.623 2.653", "H 0.521 -2.997 1.746", "H 2.344 -0.037 0.088", "H 2.201 -1.361 -0.886", "H 0.220 1.440 0.816", "H 1.146 0.666 1.965", "H -0.851 3.087 -0.648", "H -0.485 0.640 2.098", "H -1.958 -1.305 -0.594", "H 0.642 2.677 -1.186", "H 0.474 3.802 0.001", "H -0.262 0.946 -2.890", "H 1.592 0.493 -1.871", "H 2.097 0.715 -3.336", "H -2.958 -1.807 2.044", "H -1.484 -2.134 2.409"], "saddle 2": ["N -0.544 0.717 -0.110", "Si 0.857 -0.181 0.351", "N 0.686 -1.043 1.831", "N 2.293 0.600 -0.191", "N 1.048 1.914 2.185", "F 0.849 -1.469 -0.677", "N -2.541 -2.071 -0.895", "O -0.928 0.565 -2.875", "O 1.634 1.848 -2.730", "O -2.140 -1.801 1.866", "H -0.844 0.540 -1.880", "H -0.449 1.730 -0.047", "H 1.139 -1.957 1.876", "H 0.850 -0.538 2.699", "H 2.705 1.304 0.417", "H 3.026 -0.023 -0.533", "H 1.083 2.819 1.710", "H 1.832 1.904 2.843", "H -3.395 -2.553 -1.184", "H 0.196 1.924 2.752", "H -1.408 0.450 0.364", "H -1.757 -2.608 -1.276", "H -2.532 -1.170 -1.378", "H -0.812 -0.354 -3.158", "H 0.764 1.437 -2.914", "H 1.885 1.467 -1.854", "H -2.310 -1.897 0.887", "H -1.188 -1.554 1.917"], "the products' complex": ["N -0.021 0.422 -1.840", "Si -1.028 0.644 -0.423", "N -0.383 1.388 1.036", "N -0.310 -1.104 0.257", "N 2.598 -0.910 0.609", "F -1.534 2.183 -0.997", "N -3.277 -2.505 0.324", "O 2.586 1.541 -1.641", "O 2.186 2.474 0.970", "O -2.590 0.067 -0.420", "H -0.313 0.953 -2.660", "H 0.212 -0.526 -2.131", "H -0.848 2.257 1.295", "H -0.303 0.809 1.871", "H -0.503 -1.881 -0.381", "H -0.722 -1.371 1.156", "H 2.851 -0.447 1.485", "H 3.160 -1.762 0.555", "H -2.829 -3.235 -0.236", "H -3.066 -2.720 1.302", "H 2.045 3.430 1.038", "H -4.285 -2.633 0.211", "H 1.680 1.140 -1.711", "H 2.571 1.950 -0.749", "H 1.264 2.078 0.971", "H 0.729 -1.073 0.396", "H 2.909 -0.294 -0.147", "H -2.782 -0.874 -0.142"], "saddle 3": ["N -1.297 1.102 -1.488", "Si -0.953 0.601 0.132", "N -1.840 -0.417 1.165", "N -1.051 2.117 0.970", "N 0.855 0.222 0.247", "F -0.754 -1.407 -0.989", "N 1.447 -0.470 2.939", "O 0.207 -3.307 0.533", "O 1.117 1.611 -2.840", "O 0.957 -1.252 -3.018", "H -1.916 1.909 -1.565", "H -1.598 0.371 -2.129", "H -2.493 -0.013 1.831", "H -2.054 -1.379 0.928", "H -0.875 2.139 1.972", "H -0.653 2.948 0.537", "H 1.426 1.032 -0.015", "H 1.135 -0.560 -0.352", "H 0.922 0.127 3.582", "H 2.429 -0.410 3.219", "H 1.114 -0.032 1.251", "H 1.148 -1.431 3.127", "H 0.335 -2.884 1.394", "H -0.169 -2.588 -0.042", "H 0.241 1.536 -2.372", "H 0.922 2.074 -3.668", "H 0.293 -1.353 -2.291", "H 1.106 -0.285 -3.058"]}, "run_times": ["search by a learned potential (OrbMol-v2) plus a model of solvation (28 atoms): 636 s on 32 vCPUs (AMD EPYC).", "convergence of saddles, with the descents to their ends, by B3LYP-D4 in C-PCM water, in PySCF, 6 runs (28 atoms): 325 to 971 s each on 8 vCPUs (AMD EPYC, Intel Xeon).", "relaxation of the lowest candidates by B3LYP-D4 in C-PCM water, in PySCF, 4 runs (28 atoms): 240 to 707 s each on 8 vCPUs (AMD EPYC, Intel Xeon).", "vibrations by B3LYP-D4 in C-PCM water, in PySCF, 7 runs (28 atoms): 587 to 932 s each on 16 vCPUs (AMD EPYC, Intel Xeon).", "def2-TZVPD single points in PySCF, in four functionals in SMD water, and in ωB97M-V also in C-PCM and a vacuum, 14 runs (2 to 28 atoms): 11 to 848 s each on 4 vCPUs (AMD EPYC).", "search by a learned potential (OrbMol-v2) plus a model of solvation, 4 runs (11 to 15 atoms): 122 to 397 s each on 16 vCPUs (AMD EPYC).", "relaxation of the lowest candidates by B3LYP-D4 in C-PCM water, in PySCF, 9 runs (2 to 15 atoms): 12 to 224 s each on 4 vCPUs (AMD EPYC, Intel Xeon).", "vibrations by B3LYP-D4 in C-PCM water, in PySCF, 5 runs (2 to 15 atoms): 7 to 250 s each on 4 vCPUs (AMD EPYC).", "search by a learned potential (OrbMol-v2) plus a model of solvation, 2 runs (2 to 4 atoms): 11 to 14 s each on 4 vCPUs (AMD EPYC)."]}